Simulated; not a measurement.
{"formula": "Ba2MnUO6", "space_group": "Fm-3m", "property": "lattice thermal conductivity", "of": {"temperature_K": 300}, "method": {"name": "harmonic phonons by finite displacements in r²SCAN+U", "program": "Our DFT code for the forces and phonopy 4.13 for the interpolation, with our own scripts for the force constants and sums", "known_error": "In our tests of r²SCAN, 11 of 136 crystals with a measured structure had an imaginary mode, and in 7 crystals whose lowest mode was at 20i to 73i cm⁻¹, VASP's lay within 9 cm⁻¹ of it."}, "notes": ["The vibrations are calculated without spin–orbit coupling, which can shift them with such heavy atoms.", "The remaining notes are on the crystal's structure and ground state.", "In our tests on oxides of divalent Mn or Ni, the gap in r²SCAN with a U was mostly too narrow, by up to 1.8 eV.", "r²SCAN+U can choose the wrong magnetic order, or give one to a crystal that really has none."], "caution": "Some of these results are doubtful; see the notes after them.", "structure": {"cell": {"a": 8.484}, "sites": [["Ba", "8c", 0.25, 0.25, 0.25], ["Mn", "4a", 0, 0, 0], ["U", "4b", 0.5, 0.5, 0.5], ["O", "24e", 0.2542, 0, 0]], "relaxed_in": "r²SCAN+U (U = 1.7 eV on Mn and 1 eV on uranium)", "starting_structure": "a calculated one from the Materials Project"}, "values": {"conductivity_W_per_m_K": null}, "ground_state": {"method": "r²SCAN+U", "program": "our DFT code", "energy_above_hull_meV_per_atom": 0, "magnetic_order": "ferromagnetic"}, "notes_on_the_results": {"notes": ["No conductivity was calculated, since the Boltzmann equation needs every phonon to be real.", "There are imaginary modes at 2 of the 3 wavevectors that were calculated. The lowest calculated mode is 84i cm⁻¹ at Γ. It has 100% of its kinetic energy on O. O moves furthest. So the crystal would distort at 0 K, unless zero-point motion prevents it. Heat can make such a structure stable, which harmonic phonons can't show."]}, "run_times": {"this_property": ["Our DFT code, r²SCAN+U single point (10 atoms, 6×6×6 k-mesh, spin-polarised): 19 s on 4 vCPUs (AMD EPYC).", "Our DFT code, r²SCAN+U single point, 12 runs (spin-polarised): from 42 s (10 atoms, 6×6×6 k-mesh) to 95 s (20 atoms, 108 k-points) on 16 vCPUs (AMD EPYC), summing to 14 min.", "Our DFT code, PBEsol+U single point, 2 runs (10 atoms, spin-polarised): 7 s (4×4×4 k-mesh) and 16 s (7×7×7 k-mesh) on 4 vCPUs (AMD EPYC).", "Our DFT code, PBEsol+U relaxation (10 atoms, 5×5×5 k-mesh, spin-polarised, 5 steps): 23 s on 4 vCPUs (AMD EPYC).", "Our DFT code, PBEsol+U single point with band energies, 3 runs (10 atoms, 7×7×7 k-mesh, spin-polarised): from 16 s (bands at 11 k-points) to 18 s (bands at 50 k-points) on 4 vCPUs (AMD EPYC), summing to 51 s.", "Our DFT code, PBEsol+U DFPT permittivity and Born charges with their ground state (10 atoms, 6×6×6 k-mesh, 6×6×6 k-mesh for the field's response in a reduced basis, 10×10×10 k-mesh for the sum of the electric susceptibility, spin-polarised): 1.8 min on 16 vCPUs (AMD EPYC).", "phonopy, phonon spectrum and thermal properties from given force constants (10 atoms): 2 s on 4 vCPUs (Intel Xeon).", "phonopy, phonon density of states from given force constants (10 atoms): 2 s on 4 vCPUs (Intel Xeon).", "Together these used 4.4 vCPU-hours."]}}